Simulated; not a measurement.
{"material": "amorphous In₄₁Si₂₄Sn₂₃Mg₁₂ oxide", "nominal_atomic_percent": {"In": 15.33, "Mg": 4.49, "O": 62.62, "Si": 8.97, "Sn": 8.6}, "how_its_cells_were_made": "The learned potential PET-MAD-S 1.6 cooled 6 melts of about 100 atoms (starting temperature 3700 to 4100 K) at 82 to 91 K/ps, with its pressure corrected to DFT's, to 45% of their starting temperature, and then to 300 K in a few ps. VASP, in r²SCAN+rVV10 without spin, then relaxed each glass's atoms and volume at 0 K. Springs kept the hot anions from pairing. So fast a quench leaves more disorder than a real glass has, and the composition may really crystallise or unmix.", "cell": "Number 5 of 6. One cell's values scatter about the glass's.", "atoms_in_the_cell": {"In": 16, "Mg": 5, "O": 63, "Si": 9, "Sn": 8}, "structure": {"method": "A learned potential's quench, last relaxed in r²SCAN+rVV10 by our DFT code.", "cubic_cell_side_angstrom": 10.936, "positions_angstrom": {"In": [[3.85, 8.01, 8.85], [10.29, 3.47, 0.76], [0.81, 8.42, 7.64], [9.35, 6.67, 5.66], [1.5, 0.33, 6.1], [1.24, 6.04, 10.15], [2.25, 5.31, 4.6], [4.49, 4.74, 10.35], [6.6, 10.41, 9.74], [10.29, 6.44, 2.18], [10.52, 8.79, 0.06], [7.29, 9.79, 6.16], [2.8, 7.22, 1.76], [2.53, 3.34, 1.57], [7.64, 7.42, 8.54], [8.78, 9.12, 3.12]], "Mg": [[8.46, 4.14, 3.28], [1.82, 10.84, 2.52], [9.08, 1.37, 4.55], [5.08, 1.74, 0.29], [6.43, 2.29, 8.59]], "O": [[0.96, 3.84, 4.65], [5.83, 4.21, 5.54], [8.24, 0.24, 3.04], [0.14, 1.36, 4.86], [1.99, 3.83, 7.49], [7.37, 8.54, 10.32], [6.51, 5.23, 3.17], [4.96, 1.13, 9.34], [3.64, 0.74, 6.25], [7.6, 3.55, 7.5], [5.28, 9.66, 8.23], [8.86, 4.93, 1.38], [2.71, 9.23, 7.44], [10.24, 5.43, 7.04], [0.51, 7.67, 5.73], [1.64, 1.91, 2.81], [8.54, 0.53, 6.18], [8.87, 3.26, 10.09], [10.77, 8.37, 3.28], [1.98, 1.01, 8.23], [3.55, 0.63, 0.97], [8.47, 5.73, 9.36], [7.76, 0.92, 8.91], [0.2, 4.36, 9.63], [8.53, 8.55, 5.06], [8.01, 3.0, 4.87], [7.51, 6.42, 6.68], [4.81, 7.06, 2.23], [0.2, 10.51, 1.29], [6.12, 3.42, 10.18], [2.35, 6.41, 8.33], [2.07, 7.2, 3.75], [10.41, 2.26, 8.05], [0.03, 7.67, 9.33], [2.77, 9.28, 1.72], [9.06, 8.05, 1.31], [4.45, 4.64, 8.21], [5.76, 10.53, 5.08], [0.01, 10.28, 7.15], [9.17, 1.36, 0.92], [10.06, 2.82, 2.99], [7.21, 2.67, 2.29], [0.55, 1.87, 10.85], [5.51, 7.0, 8.23], [3.31, 6.51, 10.75], [10.11, 10.64, 9.91], [3.48, 5.68, 6.18], [2.71, 3.51, 10.36], [6.01, 1.86, 6.48], [4.62, 3.32, 1.34], [6.66, 0.57, 0.77], [5.4, 7.07, 4.89], [4.81, 1.9, 4.09], [9.48, 5.72, 3.88], [6.16, 5.99, 0.14], [0.83, 7.27, 0.91], [1.67, 9.88, 4.41], [3.53, 4.57, 3.2], [3.01, 9.71, 9.99], [8.27, 9.31, 7.93], [5.1, 9.3, 0.4], [0.91, 4.72, 1.48], [7.0, 7.84, 2.81]], "Si": [[2.99, 5.05, 7.61], [7.75, 1.19, 1.78], [10.48, 0.64, 0.26], [5.9, 6.75, 3.42], [1.04, 8.38, 4.35], [5.05, 0.99, 5.41], [6.98, 3.15, 6.06], [3.62, 10.02, 0.56], [0.51, 2.57, 3.82]], "Sn": [[3.69, 10.92, 8.28], [9.46, 4.17, 8.3], [6.35, 7.82, 0.9], [1.31, 2.71, 9.02], [5.33, 3.58, 3.2], [7.6, 4.63, 10.78], [9.41, 0.36, 7.97], [5.57, 5.94, 6.53]]}}, "density": {"method": "The volume that VASP's r²SCAN+rVV10 gave after the learned potential's quench.", "known_error": "It was 4% from the measured density (root mean square) in 45 oxide glasses and dense films.", "g_per_cm3": 5.29}, "thermal_conductivity": {"method": "Calculated by the harmonic theory of Allen and Feldman, in r²SCAN+rVV10 without spin, by our plane-wave PAW DFT code. That relaxed the cell's atoms again at its volume, to 0.003 eV/Å, and found its force constants by perturbation theory, at 500 eV and Γ. They were interpolated to 4×4×4 wavevectors, with the long-ranged forces of the Born charges. A mode's diffusivity sums its couplings to the others by the heat flux, and we gave that sum's delta function a Gaussian's standard deviation of 1.1 meV, which is four spacings of the lower half of the modes. The modes have Bose–Einstein statistics, and the structure is frozen at every temperature. Anharmonicity, the long free paths of sound waves, any electrons' heat and a film's interfaces are left out.", "known_error": "It usually reads low, and it failed its check on films. For about 55 bulk oxide glasses at room temperature, it gave a median 0.8 of the measured value, and 0.65 to 1.1 for eight in ten. About a quarter of those were measured as diffusivities, which we multiplied by our own heat capacities. For 19 oxide and nitride films the median was 0.8 too, but that range was 0.5 to 1.6, and it predicted the changes between one laboratory's films no better than assuming none. In–Zn and In–Ga–Zn oxides read 0.45 to 0.75, and no oxide of Hf or Zr could be checked. Other temperatures are nearly unchecked, and the cold values can be much lower still, as Si₃N₄'s was at 100 K.", "at_300_k_w_per_m_k": 0.67, "along_x_y_and_z_at_300_k_w_per_m_k": [0.697, 0.637, 0.676], "by_temperature_w_per_m_k": {"100 K": 0.378, "150 K": 0.498, "200 K": 0.578, "250 K": 0.632, "300 K": 0.67, "400 K": 0.718, "500 K": 0.745, "600 K": 0.761}}, "dielectric_response": {"method": "Perturbation theory in r²SCAN+rVV10 by our DFT code, on a shifted 2×2×2 mesh, with the ions' part from the harmonic modes at Γ. One soft mode can dominate that part in a cell.", "known_error": "These weren't themselves checked against measurements. In 356 oxide cells both constants were a median 2% above those of a method in VASP, whose static constant erred by about 25% against measured oxides. That one was 1.6 to 1.8 times too high for five of nine films with much La or Zr, and only 0.4 to 0.6 of the four highest measured constants, those of Nb₂O₅, SrTa₂O₆, LaLuO₃ and a bismuth borate.", "electronic_dielectric_constant": 3.58, "static_dielectric_constant": 12.7, "mean_born_charges_e": {"In": 3.17, "Mg": 2.17, "O": -1.94, "Si": 3.24, "Sn": 3.96}}, "run_times": ["r²SCAN+rVV10 relaxation, perturbation theory with a field and Allen–Feldman sums in our DFT code (101 atoms): 599 s on 16 vCPUs (AMD EPYC)."]}